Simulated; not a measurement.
{"formula": "Ba2GeO4", "space_group": "P2_1/c", "property": "infrared spectrum", "method": {"name": "r²SCAN, from the harmonic vibrations at Γ and the Born charges", "program": "dft", "known_error": "In our tests of r²SCAN on 200 measured infrared and Raman lines of 41 crystals, half of the frequencies were within 1.6% and nine in ten within 7%, soft ones worst, but no intensity was compared with a measurement."}, "notes": ["By symmetry, the optical modes are 21Ag + 21Bg, seen in Raman spectra alone; and 20Au + 19Bu, seen in infrared spectra alone.", "Only a few kinds of bond are examined in naming a mode's motion, so it may also stretch others.", "The lines are at their harmonic, transverse frequencies. Stability away from Γ wasn't calculated. Intensities are areas, averaged over directions and for a mole of the formula as it's written. A relative one has the largest as 100, and is null where symmetry forbids the line. Brackets give the direction of the field that is absorbed. Only the main shares of the kinetic energy are given.", "The remaining notes are on the crystal's structure and ground state.", "The gap in r²SCAN is typically 20 to 30% too narrow, by our tests."], "caution": "Some of these results are doubtful; see the notes after them.", "values": {"infrared_active_lines": 39, "strongest_line_cm-1": 701, "its_intensity_km_per_mol": 547, "total_intensity_km_per_mol": 4071, "highest_polar_longitudinal_frequency_cm-1": 798, "lines": [{"frequency_cm-1": 48, "symmetry": "Au (∥ b)", "relative_intensity": 0, "raman_active": false, "kinetic_energy": "Ba 64%, O 25%"}, {"frequency_cm-1": 52, "symmetry": "Bg", "relative_intensity": null, "raman_active": true, "kinetic_energy": "Ba 78%, O 15%"}, {"frequency_cm-1": 56, "symmetry": "Ag", "relative_intensity": null, "raman_active": true, "kinetic_energy": "Ba 62%, O 29%"}, {"frequency_cm-1": 57, "symmetry": "Bu (⊥ b)", "relative_intensity": 3, "raman_active": false, "kinetic_energy": "Ba 65%, Ge 19%, O 17%"}, {"frequency_cm-1": 68, "symmetry": "Au (∥ b)", "relative_intensity": 0, "raman_active": false, "kinetic_energy": "Ba 84%, O 16%"}, {"frequency_cm-1": 69, "symmetry": "Ag", "relative_intensity": null, "raman_active": true, "kinetic_energy": "Ba 78%, O 21%"}, {"frequency_cm-1": 71, "symmetry": "Bg", "relative_intensity": null, "raman_active": true, "kinetic_energy": "Ba 97%"}, {"frequency_cm-1": 74, "symmetry": "Ag", "relative_intensity": null, "raman_active": true, "kinetic_energy": "Ba 85%"}, {"frequency_cm-1": 77, "symmetry": "Bu (⊥ b)", "relative_intensity": 24, "raman_active": false, "kinetic_energy": "Ba 47%, O 42%"}, {"frequency_cm-1": 83, "symmetry": "Au (∥ b)", "relative_intensity": 0, "raman_active": false, "kinetic_energy": "Ba 93%"}, {"frequency_cm-1": 86, "symmetry": "Bg", "relative_intensity": null, "raman_active": true, "kinetic_energy": "Ba 76%"}, {"frequency_cm-1": 86, "symmetry": "Ag", "relative_intensity": null, "raman_active": true, "kinetic_energy": "Ba 92%"}, {"frequency_cm-1": 91, "symmetry": "Bg", "relative_intensity": null, "raman_active": true, "kinetic_energy": "Ba 81%"}, {"frequency_cm-1": 91, "symmetry": "Ag", "relative_intensity": null, "raman_active": true, "kinetic_energy": "Ba 86%"}, {"frequency_cm-1": 98, "symmetry": "Bu (⊥ b)", "relative_intensity": 0, "raman_active": false, "kinetic_energy": "Ba 90%"}, {"frequency_cm-1": 98, "symmetry": "Ag", "relative_intensity": null, "raman_active": true, "kinetic_energy": "Ba 78%"}, {"frequency_cm-1": 101, "symmetry": "Au (∥ b)", "relative_intensity": 0, "raman_active": false, "kinetic_energy": "Ba 79%, O 17%"}, {"frequency_cm-1": 106, "symmetry": "Bu (⊥ b)", "relative_intensity": 30, "raman_active": false, "kinetic_energy": "O 47%, Ba 40%"}, {"frequency_cm-1": 107, "symmetry": "Au (∥ b)", "relative_intensity": 0, "raman_active": false, "kinetic_energy": "Ba 93%"}, {"frequency_cm-1": 113, "symmetry": "Ag", "relative_intensity": null, "raman_active": true, "kinetic_energy": "Ba 46%, O 45%"}, {"frequency_cm-1": 114, "symmetry": "Au (∥ b)", "relative_intensity": 0, "raman_active": false, "kinetic_energy": "Ba 55%, O 34%"}, {"frequency_cm-1": 116, "symmetry": "Bg", "relative_intensity": null, "raman_active": true, "kinetic_energy": "Ba 50%, O 27%, Ge 23%"}, {"frequency_cm-1": 122, "symmetry": "Bg", "relative_intensity": null, "raman_active": true, "kinetic_energy": "Ba 70%, O 25%"}, {"frequency_cm-1": 126, "symmetry": "Bu (⊥ b)", "relative_intensity": 15, "raman_active": false, "kinetic_energy": "O 47%, Ba 40%"}, {"frequency_cm-1": 131, "symmetry": "Au (∥ b)", "relative_intensity": 10, "raman_active": false, "kinetic_energy": "O 72%", "motion": "turns GeO₄ groups"}, {"frequency_cm-1": 136, "symmetry": "Ag", "relative_intensity": null, "raman_active": true, "kinetic_energy": "O 80%", "motion": "turns GeO₄ groups"}, {"frequency_cm-1": 138, "symmetry": "Ag", "relative_intensity": null, "raman_active": true, "kinetic_energy": "O 43%, Ge 42%, Ba 15%", "motion": "shifts GeO₄ groups"}, {"frequency_cm-1": 143, "symmetry": "Bu (⊥ b)", "relative_intensity": 10, "raman_active": false, "kinetic_energy": "Ba 48%, O 48%"}, {"frequency_cm-1": 144, "symmetry": "Bg", "relative_intensity": null, "raman_active": true, "kinetic_energy": "O 63%, Ge 19%, Ba 18%"}, {"frequency_cm-1": 148, "symmetry": "Bg", "relative_intensity": null, "raman_active": true, "kinetic_energy": "Ba 52%, O 40%"}, {"frequency_cm-1": 149, "symmetry": "Bu (⊥ b)", "relative_intensity": 16, "raman_active": false, "kinetic_energy": "O 53%, Ba 42%"}, {"frequency_cm-1": 152, "symmetry": "Au (∥ b)", "relative_intensity": 25, "raman_active": false, "kinetic_energy": "O 54%, Ge 29%, Ba 16%"}, {"frequency_cm-1": 154, "symmetry": "Bu (⊥ b)", "relative_intensity": 23, "raman_active": false, "kinetic_energy": "O 45%, Ba 44%"}, {"frequency_cm-1": 154, "symmetry": "Ag", "relative_intensity": null, "raman_active": true, "kinetic_energy": "O 64%, Ge 27%"}, {"frequency_cm-1": 154, "symmetry": "Bg", "relative_intensity": null, "raman_active": true, "kinetic_energy": "O 72%", "motion": "turns GeO₄ groups"}, {"frequency_cm-1": 163, "symmetry": "Bu (⊥ b)", "relative_intensity": 16, "raman_active": false, "kinetic_energy": "O 64%, Ba 28%"}, {"frequency_cm-1": 165, "symmetry": "Au (∥ b)", "relative_intensity": 38, "raman_active": false, "kinetic_energy": "O 54%, Ge 29%, Ba 18%"}, {"frequency_cm-1": 167, "symmetry": "Bg", "relative_intensity": null, "raman_active": true, "kinetic_energy": "Ba 44%, O 31%, Ge 25%"}, {"frequency_cm-1": 170, "symmetry": "Ag", "relative_intensity": null, "raman_active": true, "kinetic_energy": "O 41%, Ge 34%, Ba 25%", "motion": "shifts GeO₄ groups"}, {"frequency_cm-1": 173, "symmetry": "Bu (⊥ b)", "relative_intensity": 1, "raman_active": false, "kinetic_energy": "O 58%, Ge 22%, Ba 20%"}, {"frequency_cm-1": 175, "symmetry": "Au (∥ b)", "relative_intensity": 1, "raman_active": false, "kinetic_energy": "O 57%, Ge 32%"}, {"frequency_cm-1": 183, "symmetry": "Bg", "relative_intensity": null, "raman_active": true, "kinetic_energy": "O 52%, Ge 39%", "motion": "shifts GeO₄ groups"}, {"frequency_cm-1": 184, "symmetry": "Ag", "relative_intensity": null, "raman_active": true, "kinetic_energy": "O 84%", "motion": "turns GeO₄ groups"}, {"frequency_cm-1": 188, "symmetry": "Au (∥ b)", "relative_intensity": 0, "raman_active": false, "kinetic_energy": "O 82%, Ge 16%", "motion": "turns GeO₄ groups"}, {"frequency_cm-1": 192, "symmetry": "Bg", "relative_intensity": null, "raman_active": true, "kinetic_energy": "O 85%", "motion": "turns GeO₄ groups"}, {"frequency_cm-1": 278, "symmetry": "Ag", "relative_intensity": null, "raman_active": true, "kinetic_energy": "O 97%", "motion": "bends GeO₄ groups"}, {"frequency_cm-1": 281, "symmetry": "Bu (⊥ b)", "relative_intensity": 0, "raman_active": false, "kinetic_energy": "O 96%", "motion": "bends GeO₄ groups"}, {"frequency_cm-1": 285, "symmetry": "Au (∥ b)", "relative_intensity": 0, "raman_active": false, "kinetic_energy": "O 98%", "motion": "bends GeO₄ groups"}, {"frequency_cm-1": 296, "symmetry": "Au (∥ b)", "relative_intensity": 0, "raman_active": false, "kinetic_energy": "O 97%", "motion": "bends GeO₄ groups"}, {"frequency_cm-1": 300, "symmetry": "Bg", "relative_intensity": null, "raman_active": true, "kinetic_energy": "O 99%", "motion": "bends GeO₄ groups"}, {"frequency_cm-1": 306, "symmetry": "Ag", "relative_intensity": null, "raman_active": true, "kinetic_energy": "O 99%", "motion": "bends GeO₄ groups"}, {"frequency_cm-1": 309, "symmetry": "Bg", "relative_intensity": null, "raman_active": true, "kinetic_energy": "O 94%", "motion": "bends GeO₄ groups"}, {"frequency_cm-1": 319, "symmetry": "Bu (⊥ b)", "relative_intensity": 23, "raman_active": false, "kinetic_energy": "O 80%, Ge 20%", "motion": "bends GeO₄ groups"}, {"frequency_cm-1": 330, "symmetry": "Bu (⊥ b)", "relative_intensity": 34, "raman_active": false, "kinetic_energy": "O 71%, Ge 29%", "motion": "bends GeO₄ groups"}, {"frequency_cm-1": 333, "symmetry": "Au (∥ b)", "relative_intensity": 1, "raman_active": false, "kinetic_energy": "O 69%, Ge 31%", "motion": "bends GeO₄ groups"}, {"frequency_cm-1": 338, "symmetry": "Bu (⊥ b)", "relative_intensity": 57, "raman_active": false, "kinetic_energy": "O 67%, Ge 32%", "motion": "bends GeO₄ groups"}, {"frequency_cm-1": 347, "symmetry": "Au (∥ b)", "relative_intensity": 63, "raman_active": false, "kinetic_energy": "O 67%, Ge 32%", "motion": "bends GeO₄ groups"}, {"frequency_cm-1": 349, "symmetry": "Ag", "relative_intensity": null, "raman_active": true, "kinetic_energy": "O 75%, Ge 24%", "motion": "bends GeO₄ groups"}, {"frequency_cm-1": 362, "symmetry": "Bg", "relative_intensity": null, "raman_active": true, "kinetic_energy": "O 73%, Ge 25%", "motion": "bends GeO₄ groups"}, {"frequency_cm-1": 363, "symmetry": "Ag", "relative_intensity": null, "raman_active": true, "kinetic_energy": "O 76%, Ge 23%", "motion": "bends GeO₄ groups"}, {"frequency_cm-1": 365, "symmetry": "Bg", "relative_intensity": null, "raman_active": true, "kinetic_energy": "O 81%, Ge 17%", "motion": "bends GeO₄ groups"}, {"frequency_cm-1": 375, "symmetry": "Bu (⊥ b)", "relative_intensity": 4, "raman_active": false, "kinetic_energy": "O 80%, Ge 19%", "motion": "bends GeO₄ groups"}, {"frequency_cm-1": 384, "symmetry": "Ag", "relative_intensity": null, "raman_active": true, "kinetic_energy": "O 73%, Ge 25%", "motion": "bends GeO₄ groups"}, {"frequency_cm-1": 388, "symmetry": "Au (∥ b)", "relative_intensity": 4, "raman_active": false, "kinetic_energy": "O 87%", "motion": "bends GeO₄ groups"}, {"frequency_cm-1": 410, "symmetry": "Bg", "relative_intensity": null, "raman_active": true, "kinetic_energy": "O 81%, Ge 17%", "motion": "bends GeO₄ groups"}, {"frequency_cm-1": 667, "symmetry": "Ag", "relative_intensity": null, "raman_active": true, "kinetic_energy": "O 82%, Ge 18%", "motion": "stretches Ge–O antisymmetrically"}, {"frequency_cm-1": 677, "symmetry": "Bg", "relative_intensity": null, "raman_active": true, "kinetic_energy": "O 82%, Ge 18%", "motion": "stretches Ge–O antisymmetrically"}, {"frequency_cm-1": 679, "symmetry": "Bu (⊥ b)", "relative_intensity": 91, "raman_active": false, "kinetic_energy": "O 83%, Ge 17%", "motion": "stretches Ge–O antisymmetrically"}, {"frequency_cm-1": 700, "symmetry": "Au (∥ b)", "relative_intensity": 0, "raman_active": false, "kinetic_energy": "O 82%, Ge 18%", "motion": "stretches Ge–O antisymmetrically"}, {"frequency_cm-1": 701, "symmetry": "Bu (⊥ b)", "relative_intensity": 100, "raman_active": false, "kinetic_energy": "O 82%, Ge 18%", "motion": "stretches Ge–O antisymmetrically"}, {"frequency_cm-1": 704, "symmetry": "Bg", "relative_intensity": null, "raman_active": true, "kinetic_energy": "O 81%, Ge 19%", "motion": "stretches Ge–O antisymmetrically"}, {"frequency_cm-1": 704, "symmetry": "Ag", "relative_intensity": null, "raman_active": true, "kinetic_energy": "O 82%, Ge 18%", "motion": "stretches Ge–O antisymmetrically"}, {"frequency_cm-1": 712, "symmetry": "Au (∥ b)", "relative_intensity": 60, "raman_active": false, "kinetic_energy": "O 85%", "motion": "stretches Ge–O"}, {"frequency_cm-1": 727, "symmetry": "Ag", "relative_intensity": null, "raman_active": true, "kinetic_energy": "O 81%, Ge 19%", "motion": "stretches Ge–O antisymmetrically"}, {"frequency_cm-1": 732, "symmetry": "Bu (⊥ b)", "relative_intensity": 22, "raman_active": false, "kinetic_energy": "O 85%, Ge 15%", "motion": "stretches Ge–O antisymmetrically"}, {"frequency_cm-1": 739, "symmetry": "Au (∥ b)", "relative_intensity": 61, "raman_active": false, "kinetic_energy": "O 84%, Ge 16%", "motion": "stretches Ge–O antisymmetrically"}, {"frequency_cm-1": 739, "symmetry": "Bg", "relative_intensity": null, "raman_active": true, "kinetic_energy": "O 82%, Ge 18%", "motion": "stretches Ge–O antisymmetrically"}, {"frequency_cm-1": 753, "symmetry": "Ag", "relative_intensity": null, "raman_active": true, "kinetic_energy": "O 99%", "motion": "stretches Ge–O symmetrically"}, {"frequency_cm-1": 757, "symmetry": "Bg", "relative_intensity": null, "raman_active": true, "kinetic_energy": "O 98%", "motion": "stretches Ge–O symmetrically"}, {"frequency_cm-1": 761, "symmetry": "Bu (⊥ b)", "relative_intensity": 1, "raman_active": false, "kinetic_energy": "O 96%", "motion": "stretches Ge–O"}, {"frequency_cm-1": 763, "symmetry": "Au (∥ b)", "relative_intensity": 8, "raman_active": false, "kinetic_energy": "O 95%", "motion": "stretches Ge–O"}]}, "structure": {"cell": {"a": 6.01, "b": 7.61, "c": 11.832, "beta": 118.13}, "sites": [["Ba", "4e", 0.0355, -0.0012, 0.3028], ["Ba", "4e", 0.3192, 0.658, 0.5793], ["Ge", "4e", 0.336, 0.2209, 0.5805], ["O", "4e", 0.1459, 0.1805, 0.1399], ["O", "4e", 0.231, 0.1826, 0.9269], ["O", "4e", 0.299, 0.5074, 0.073], ["O", "4e", 0.3457, 0.7222, 0.3249]], "relaxed_in": "r²SCAN", "starting_structure": "a calculated one from the Alexandria database"}, "ground_state": {"method": "r²SCAN", "program": "dft", "energy_above_hull_meV_per_atom": 0, "magnetic_order": "none"}, "notes_on_the_results": {"notes": ["The second strongest line, at 679 cm⁻¹, is 91% as strong as the strongest, so a small error could make them change places.", "The Born charges, as means over directions and each element's atoms, are 2.73 for Ba, 2.97 for Ge and −2.11 for O. A line's dipole needn't follow from the mean Born charges, since their principal values run from −2.94 to −1.58 for O."]}, "run_times": {"this_property": ["r²SCAN DFPT Γ-point phonons, permittivity and Born charges with their ground state (28 atoms, 24 k-points, further k-points of its own for the field's response): 2.0 min on 16 vCPUs (AMD EPYC)."]}}